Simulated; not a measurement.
{"formula": "La5Sn2Bi2", "space_group": "Cmce", "property": "electric field gradients and quadrupole couplings", "method": {"name": "r²SCAN+rVV10", "program": "dft", "known_error": "In our tests on 74 crystals, none a known magnet or with a U, 83 quadrupole couplings lay typically 10% from the measured ones, but small ones can be far off, and in four salts with nearly degenerate d orbitals Fe's Mössbauer splittings were mostly 1.6 to 3 times too large."}, "notes": ["The gradients are for atoms at rest. Vzz is the tensor's principal value of largest size. A coupling is the size of eQVzz/h, for the isotope's tabulated quadrupole moment Q (Stone, IAEA, INDC(NDS)-0833, 2021, and for Bi arXiv:2503.19488). A site's number counts its element's sites in the structure's order. The gradients are calculated with harder PAW data than usual, which can change the gradients at elements other than Bi by about a tenth.", "Spin–orbit coupling is left out, which can move the gradients at and beside Sn and Bi. In our tests it moved some heavy elements' by next to nothing, and Bi's in Bi₂Se₃ by over half.", "The gradients are those of the magnetic state, whose order, uneven filling of the orbitals or slight distortion can give a site a gradient or an asymmetry that the structure's symmetry forbids. Where it makes a site's atoms differ, the largest is given. An NQR line leaves out the hyperfine field of that order, which would split it."], "caution": "Some of these results are doubtful; see the notes after them.", "values": {"sites": {"La1": {"Vzz_1e21_V_per_m2": 4.96, "asymmetry": 0.12, "isotope": "139La", "quadrupole_coupling_size_MHz": 24.7, "highest_NQR_line_MHz": 5.28}, "La2": {"Vzz_1e21_V_per_m2": 6.03, "asymmetry": 0.37, "isotope": "139La", "quadrupole_coupling_size_MHz": 30.0, "highest_NQR_line_MHz": 6.34}, "Sn": {"Vzz_1e21_V_per_m2": 14.3, "asymmetry": 0.12}, "Bi": {"Vzz_1e21_V_per_m2": 11.9, "asymmetry": 0.81, "Vzz_axis": "at 83° to its shortest bond (to La)", "isotope": "209Bi", "quadrupole_coupling_size_MHz": 122, "highest_NQR_line_MHz": 19.2}}}, "structure": {"cell": {"a": 16.357, "b": 8.602, "c": 8.653}, "sites": [["La", "4a", 0, 0, 0], ["La", "16g", 0.1344, 0.1725, 0.3308], ["Sn", "8f", 0, 0.1285, 0.6288], ["Bi", "8d", 0.2052, 0, 0]], "relaxed_in": "r²SCAN+rVV10", "starting_structure": "a calculated one from the Alexandria database"}, "ground_state": {"method": "r²SCAN+rVV10", "program": "dft", "energy_above_hull_meV_per_atom": 0, "magnetic_order": "ferromagnetic"}, "notes_on_the_results": {"notes": ["By Löwdin's projections, Bi's p orbital along the axis of Vzz holds 1.27 electrons, and the two across it 1.28 each on average. These counts move charge from anions to cations, so they compare only between sites with like neighbours, and to about 0.03 electron. In our tests an imbalance of under 0.2 electron followed the gradient poorly.", "At La1, La2 and Sn, a coarser mesh of k-points may change the gradient by up to a quarter, or by 0.04 × 10²¹ V/m² where it is small.", "Where the asymmetry is near 1, Vzz's sign and axis say little.", "The remaining notes are on the crystal's structure and ground state.", "DFT often gives a metal weak moments that the real one lacks, so this one's may not be real."]}, "run_times": {"this_property": ["r²SCAN+rVV10 single point with electric field gradients, 2 runs (18 atoms, spin-polarised, 800 eV cutoff): 4.6 min (144 k-points) and 18 min (320 k-points) on 16 vCPUs (AMD EPYC).", "r²SCAN+rVV10 single point (18 atoms, 144 k-points, spin-polarised): 2.2 min on 16 vCPUs (AMD EPYC).", "Together these used 6.7 vCPU-hours."]}}